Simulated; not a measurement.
{"formula": "Sr3NiNb2O9", "space_group": "P-3m1", "property": "phonon spectrum", "method": {"name": "harmonic phonons by finite displacements in r²SCAN+U", "program": "Our DFT code for the forces and phonopy 4.13 for the interpolation, with our own scripts for the force constants and sums", "known_error": "In our tests of r²SCAN, 11 of 136 crystals with a measured structure had an imaginary mode, and in 7 crystals whose lowest mode was at 20i to 73i cm⁻¹, VASP's lay within 9 cm⁻¹ of it."}, "notes": ["The force constants are from frozen waves at 6 distinct wavevectors, on a superlattice that is at least 11 Å across.", "Its magnetic state has less symmetry than its space group, as has any distortion that comes with it, which can split modes, and where it makes two kinds of one named point, the softer is listed.", "The LO–TO splitting is from Born charges and ε∞ found by perturbation theory in our DFT code with PBEsol+U, on the crystal as relaxed in PBEsol+U, with a U of 6.2 eV on Ni, so the longitudinal modes and the highest frequency are less sure than the rest.", "The zone's boundary is listed only where a wave doubles the cell.", "The dispersion's lines are in the reciprocal axes of the conventional cell, and run from Γ up to the wave that doubles the primitive cell. A point with * is interpolated, which is least sure for the lowest branches, and can make a real mode imaginary. At ζ = 0 the longitudinal modes have their shift for that direction. The moments make some equivalent directions unlike. Each line is only one of those, and its indices don't say which.", "A negative frequency is an imaginary one.", "The remaining notes are on the crystal's structure and ground state.", "In our tests on oxides of divalent Mn or Ni, the gap in r²SCAN with a U was mostly too narrow, by up to 1.8 eV.", "r²SCAN+U can choose the wrong magnetic order, or give one to a crystal that really has none."], "caution": "Some of these results are doubtful; see the notes after them.", "values": {"has_imaginary_modes": true, "most_imaginary_frequency_cm-1": -131, "most_imaginary_at": "A", "highest_frequency_cm-1": 861, "optical_frequencies_at_gamma_cm-1": [20, 24, 24, 37, 83, 83, 91, 98, 98, 99, 99, 101, 104, 108, 108, 212, 213, 217, 247, 248, 260, 270, 270, 281, 292, 292, 303, 381, 382, 405, 405, 427, 432, 553, 553, 617, 638, 638, 671, 671, 844, 851], "frequencies_at_zone_boundary_cm-1": {"A": [-131, -131, -130, 64, 64, 78, 78, 90, 103, 104, 113, 115, 115, 135, 135, 136, 163, 174, 187, 189, 212, 213, 258, 258, 286, 286, 302, 302, 310, 352, 352, 415, 416, 416, 423, 441, 547, 547, 639, 639, 673, 673, 790, 824, 861], "M": [-113, 72, 74, 83, 87, 90, 90, 93, 96, 122, 124, 138, 146, 153, 164, 164, 178, 191, 208, 225, 228, 229, 244, 257, 266, 285, 316, 328, 335, 340, 360, 384, 393, 434, 435, 441, 540, 569, 583, 644, 672, 682, 812, 826, 833], "L": [36, 75, 75, 81, 83, 85, 87, 95, 98, 98, 126, 131, 145, 148, 157, 157, 158, 216, 217, 230, 235, 240, 256, 261, 261, 281, 294, 311, 321, 346, 364, 377, 381, 435, 436, 443, 545, 554, 597, 640, 673, 688, 788, 831, 837]}, "dispersion_cm-1": {"(ζ, 0, 0)": {"ζ = 0": [0, 0, 0, 20, 24, 31, 37, 83, 83, 91, 98, 98, 99, 101, 104, 106, 108, 147, 212, 217, 221, 247, 260, 270, 270, 281, 292, 292, 303, 381, 382, 404, 405, 411, 427, 432, 553, 601, 617, 638, 638, 671, 781, 844, 851], "ζ = 1/4*": [-93, 55, 59, 82, 82, 92, 94, 95, 98, 101, 108, 110, 114, 118, 128, 152, 157, 159, 206, 218, 236, 237, 243, 250, 262, 288, 292, 306, 328, 365, 376, 396, 401, 421, 433, 436, 547, 584, 595, 640, 665, 672, 795, 838, 842], "ζ = 1/2": [-113, 72, 74, 83, 87, 90, 90, 93, 96, 122, 124, 138, 146, 153, 164, 164, 178, 191, 208, 225, 228, 229, 244, 257, 266, 285, 316, 328, 335, 340, 360, 384, 393, 434, 435, 441, 540, 569, 583, 644, 672, 682, 812, 826, 833]}, "(ζ, ζ, 0)": {"ζ = 0": [0, 0, 0, 20, 24, 31, 37, 83, 83, 91, 98, 98, 99, 101, 104, 106, 108, 147, 212, 217, 221, 247, 260, 270, 270, 281, 292, 292, 303, 381, 382, 404, 405, 411, 427, 432, 553, 601, 617, 638, 638, 671, 781, 844, 851], "ζ = 1/3*": [72, 72, 73, 75, 81, 84, 84, 90, 90, 93, 109, 109, 154, 154, 159, 204, 205, 205, 206, 220, 220, 237, 250, 250, 291, 304, 304, 314, 335, 335, 360, 377, 377, 436, 436, 445, 535, 579, 579, 651, 651, 688, 820, 827, 827], "ζ = 1/2": [-113, 72, 74, 83, 87, 90, 90, 93, 96, 122, 124, 138, 146, 153, 164, 164, 178, 191, 208, 225, 228, 229, 244, 257, 266, 285, 316, 328, 335, 340, 360, 384, 393, 434, 435, 441, 540, 569, 583, 644, 672, 682, 812, 826, 833]}, "(0, 0, ζ)": {"ζ = 0": [0, 0, 0, 20, 24, 24, 37, 83, 83, 92, 98, 98, 99, 99, 101, 108, 108, 157, 212, 213, 217, 247, 248, 270, 270, 272, 281, 292, 292, 381, 382, 405, 405, 414, 430, 432, 553, 553, 638, 638, 671, 671, 768, 844, 851], "ζ = 1/4*": [-109, -103, -103, 44, 44, 78, 87, 87, 97, 99, 99, 108, 112, 112, 125, 125, 131, 156, 208, 214, 215, 233, 260, 261, 263, 263, 302, 302, 302, 366, 366, 412, 412, 418, 420, 439, 550, 550, 638, 638, 672, 672, 778, 834, 857], "ζ = 1/2": [-131, -131, -130, 64, 64, 78, 78, 90, 103, 104, 113, 115, 115, 135, 135, 136, 163, 174, 187, 189, 212, 213, 258, 258, 286, 286, 302, 302, 310, 352, 352, 415, 416, 416, 423, 441, 547, 547, 639, 639, 673, 673, 790, 824, 861]}}, "density_of_states": {"bin_width_cm-1": 50, "percent_of_modes": [1, 16, 13, 8, 9, 10, 7, 5, 8, 0, 2, 4, 3, 5, 0, 1, 5, 1], "percent_imaginary": 2.5}, "mean_frequency_cm-1": null, "zero_point_energy_meV_per_atom": null, "vibrational_entropy_J_per_K_mol_atoms": null, "isochoric_heat_capacity_J_per_K_mol_atoms": null}, "structure": {"cell": {"a": 5.646, "c": 6.94}, "sites": [["Sr", "1a", 0, 0, 0], ["Sr", "2d", "1/3", "2/3", 0.3356], ["Ni", "1b", 0, 0, 0.5], ["Nb", "2d", "1/3", "2/3", 0.8194], ["O", "3e", 0.5, 0, 0], ["O", "6i", 0.1688, 0.8312, 0.6715]], "relaxed_in": "r²SCAN+U (U = 2.4 eV on Ni)", "starting_structure": "a calculated one, made by putting other elements into a structure from the Materials Project or the Crystallography Open Database and relaxing it with the learned potential PET-OMat"}, "ground_state": {"method": "r²SCAN+U", "program": "our DFT code", "energy_above_hull_meV_per_atom": 0, "magnetic_order": "antiferromagnetic"}, "notes_on_the_results": {"notes": ["There are imaginary modes at 3 of the 6 wavevectors that were calculated. The lowest calculated mode is 131i cm⁻¹ at A. It has 100% of its kinetic energy on O. O moves furthest. So the crystal would distort at 0 K, unless zero-point motion prevents it. Heat can make such a structure stable, which harmonic phonons can't show.", "The optical frequencies at Γ are without the shift of the longitudinal modes, which takes none above the highest.", "The sums over the modes don't count as values, since they need every mode to be real. With every imaginary mode, which is 2.5% of all, taken as a real one of the same size, the sums over the zone give a mean frequency of 308 cm⁻¹, a zero-point energy of 57.3 meV per atom, and at 298 K an entropy of 24.8 and a heat capacity of 20.1 J/(K·mol of atoms). The lowest gap in the spectrum runs from 445 to 535 cm⁻¹.", "The forces are those of its calculated antiferromagnetic order at 0 K."]}, "run_times": {"this_property": ["Our DFT code, r²SCAN+U single point, 132 runs (spin-polarised): from 21 s (30 atoms, 64 k-points) to 71 s (60 atoms, 32 k-points) on 16 vCPUs (AMD EPYC), summing to 1.8 h.", "Our DFT code, PBEsol+U single point (30 atoms, 24 k-points, spin-polarised): 22 s on 4 vCPUs (AMD EPYC).", "Our DFT code, PBEsol+U single point (30 atoms, 96 k-points, spin-polarised): 15 s on 16 vCPUs (AMD EPYC).", "Our DFT code, PBEsol+U relaxation (30 atoms, 24 k-points, spin-polarised, 6 steps): 19 s on 16 vCPUs (AMD EPYC).", "Our DFT code, PBEsol+U single point with band energies, 2 runs (30 atoms, 96 k-points, spin-polarised): 25 s (bands at 22 k-points) and 42 s (bands at 69 k-points) on 16 vCPUs (AMD EPYC).", "Our DFT code, PBEsol+U DFPT permittivity and Born charges with their ground state (30 atoms, 24 k-points, further k-points of its own for the field's response, spin-polarised): 57 s on 16 vCPUs (AMD EPYC).", "phonopy, phonon spectrum and thermal properties from given force constants (15 atoms): 8 s on 4 vCPUs (AMD EPYC).", "phonopy, phonon density of states from given force constants (15 atoms): 4 s on 4 vCPUs (AMD EPYC).", "phonopy, phonon dispersion from given force constants (15 atoms): 2 s on 4 vCPUs (AMD EPYC).", "Together these used 29 vCPU-hours."]}}